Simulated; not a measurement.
{"material": "amorphous SiO₂/largely crystalline HfO₂ with an oxide layer of Ga, at 3.6×10¹⁴ cations/cm²", "family": "thinner and thicker dipole layers between amorphous silica and largely crystalline hafnia", "design": {"dopant": "Ga", "codopant": null, "share": 50, "cations": 4}, "added_cations_1e14_per_cm2": {"Ga": 3.63}, "method": "Learned potentials made this structure. NEP89 quenched the two films, and PET-MAD relaxed them, and then, with every mass set to 25 u, melted the middle of the stack at 5000 K, held it at 3200 K for 4.5 ps, cooled it to 1400 K in 9 ps and then to 100 K, and relaxed it. r²SCAN at 500 eV (PAW, Γ point, dipole correction) then relaxed it for up to 12 steps, towards 0.12 eV/Å. Atoms tagged 0 stayed where the potentials put them, and those tagged 2 moved as one body. The undoped stacks' and crystalline oxides' values were calculated beforehand in the DFT code, with the same PAW files. A threshold shift is the vacuum step of a blank, which is the same stack with a layer of HfO₂, less this stack's. The blank's layer has as many cations as this one. What HSE06 adds to the blank is taken from a blank with eight. No cell was tested for whether bonds still join the silica to the hafnia.", "check_against_measurements": "At this dose the method failed its check. With La, Al and Y, mean shifts from the blank were 0.165 V off, where predicting no shift gives 0.166, though the three came out in the measured order. From the stack with no layer, which wasn't the check's zero, they were 0.05 V off. The measured values were interpolated or scaled from other doses, and the other elements and quantities are unchecked at this one. No measured shift was compared for Ga.", "limits": "There is no silicon channel, gate metal or fixed charge, and the layer was put at the interface by hand. The potentials have no explicit long-range electrostatics. PET-MAD's energies favour large dipoles more than r²SCAN's do, so it probably exaggerates differences between layers. The slab's free faces can set its gap. The melt's height is fixed by an assumed volume for each oxide, which the added thickness mostly repeats.", "note": "This is one small glass. Its step scatters from glass to glass by 0.6 to 1.2 V, depending on the layer, so only the mean of many is a prediction. A state's shares are as the DFT code divides it among the atoms, and another division would give other shares.", "zero_of_the_shifts": "The blank only adds HfO₂ to HfO₂, which should shift nothing, yet its vacuum step lies 0.21 ± 0.05 V from that of the stack with no layer, for an unknown cause. So the zero of these shifts is unsure by about that much, and those from the blank were mostly more negative than the measured ones.", "threshold_shift_of_all_cells_V": {"mean": 0.1, "standard_error": 0.074, "cells": 126, "mean_from_the_stack_with_no_layer": 0.311}, "r2SCAN": {"vacuum_step_hafnia_less_silica_eV": -1.773, "slab_gap_eV": 4.253, "highest_filled_state_shares": {"O": 0.95, "Si": 0.01, "Hf": 0.04, "Ga": 0.0}, "lowest_empty_state_shares": {"O": 0.54, "Si": 0.02, "Hf": 0.24, "Ga": 0.2}, "threshold_shift_V": -0.219, "largest_force_left_eV_per_angstrom": 0.104, "dopants": {"Ga": {"effective_coordination_number": 3.93, "oxygen_bond_angstrom": 1.857, "share_of_its_oxygens_on_Si": 0.2, "share_of_its_oxygens_on_Hf": 0.87}}, "Si_O_Si_bridges": 41, "oxygens_on_one_Si": 14, "O_O_bonds": 0}, "structure_from_the_learned_potentials": {"cell_angstrom": [10.5, 10.5, 27.0], "elements": "O O O Si O Si O Si O O O Si Si O Si O Si O O Si O O O Si Si O O O Si Si O Si O Si O Si O Si O Si O O Si O Si O O O O Si O O O O O O O O O O Si O Si O Si O O O O O Si O Hf Hf O Hf O O O O O O Hf O Hf Hf O Hf O Hf O O O O O Hf Hf Hf O O Hf O Hf O O O O Hf Hf O O O Hf O O O Hf O O Hf O O O Hf O O O O O O Hf O Hf O O O Hf O O Hf O O Hf O O Ga O Ga O O Ga Ga O O", "tags": "1110100110100011111010010000001110010101011001001011010100111100100011102221121221221211112211121112121211212121221211222122212121112122121212211111111111", "positions_angstrom": [[2.442, 6.196, 9.746], [5.429, 2.659, 10.925], [4.398, 0.55, 9.556], [3.048, 6.274, 8.24], [6.322, 6.298, 9.918], [3.704, 4.766, 5.775], [3.866, 1.414, 7.285], [5.14, 1.073, 10.9], [1.924, 0.067, 13.889], [5.513, 8.206, 5.16], [8.551, 6.277, 11.718], [8.765, 9.824, 6.093], [5.03, 0.634, 8.102], [2.208, 0.648, 5.336], [1.248, 9.576, 14.941], [6.607, 0.336, 10.837], [5.677, 7.338, 8.819], [8.207, 8.633, 10.016], [9.001, 1.794, 9.425], [8.962, 6.721, 6.284], [8.395, 7.959, 14.219], [8.94, 5.704, 7.564], [10.147, 10.12, 5.248], [1.903, 7.567, 10.5], [7.987, 1.631, 8.079], [7.657, 6.452, 5.313], [0.04, 3.918, 8.721], [5.44, 9.821, 7.211], [5.764, 9.775, 5.604], [8.961, 4.293, 8.36], [6.862, 8.736, 12.226], [6.856, 9.245, 10.687], [1.174, 1.329, 9.136], [3.611, 1.467, 5.685], [2.461, 5.691, 5.172], [8.157, 9.107, 13.135], [8.666, 0.412, 7.283], [0.739, 3.474, 12.624], [1.766, 6.825, 7.419], [1.158, 10.169, 8.969], [6.324, 6.992, 7.358], [8.15, 4.505, 9.737], [5.352, 3.8, 12.069], [6.371, 1.542, 8.152], [6.106, 6.777, 5.752], [10.344, 3.011, 13.873], [8.414, 3.063, 7.43], [5.112, 5.533, 5.349], [4.118, 0.762, 12.076], [1.471, 6.856, 5.81], [5.782, 8.736, 9.626], [10.286, 9.894, 9.77], [4.819, 0.511, 5.008], [0.254, 7.425, 10.501], [8.879, 8.308, 6.689], [6.736, 4.613, 11.985], [3.632, 4.993, 7.395], [3.628, 3.132, 5.362], [2.142, 9.042, 9.737], [0.311, 2.86, 11.176], [9.709, 8.659, 10.589], [8.236, 0.175, 13.471], [1.202, 9.896, 5.755], [1.726, 8.403, 5.275], [7.448, 5.483, 10.822], [1.096, 9.805, 7.359], [4.09, 7.516, 8.438], [7.354, 10.024, 5.276], [5.105, 3.205, 13.585], [3.739, 2.454, 15.724], [0.026, 2.448, 9.608], [10.402, 6.494, 5.542], [4.027, 9.394, 21.558], [9.283, 9.389, 21.57], [5.173, 0.641, 21.992], [5.566, 0.632, 16.376], [1.657, 4.06, 18.454], [0.247, 2.389, 20.173], [1.46, 7.642, 18.163], [5.499, 5.893, 20.173], [5.169, 4.144, 21.987], [3.948, 4.341, 17.344], [4.022, 5.89, 21.557], [8.029, 2.389, 19.987], [3.461, 1.429, 13.777], [1.364, 0.641, 20.455], [9.195, 7.628, 17.311], [9.703, 6.693, 13.283], [1.114, 5.615, 16.353], [7.878, 2.46, 17.787], [0.25, 9.391, 20.175], [8.024, 5.893, 19.986], [9.326, 0.64, 18.103], [6.336, 5.876, 16.411], [9.428, 5.501, 14.777], [1.359, 7.64, 20.451], [4.96, 4.077, 15.554], [2.853, 2.49, 17.683], [6.89, 7.714, 18.326], [2.733, 0.646, 21.93], [3.218, 9.353, 17.862], [10.426, 7.635, 21.985], [2.55, 5.762, 17.849], [5.169, 7.641, 21.988], [3.814, 5.457, 14.62], [9.051, 2.211, 16.033], [7.987, 0.641, 21.948], [7.896, 5.821, 17.799], [4.024, 2.39, 21.56], [1.662, 0.598, 18.305], [2.772, 5.887, 19.968], [10.43, 10.374, 15.632], [1.36, 4.139, 20.452], [2.778, 9.402, 19.97], [2.244, 9.383, 16.192], [5.504, 9.394, 20.178], [10.309, 3.95, 15.69], [1.187, 2.488, 16.48], [2.73, 4.142, 21.926], [9.281, 2.387, 21.569], [0.244, 5.888, 20.169], [6.886, 4.159, 18.43], [7.984, 7.642, 21.943], [6.614, 4.142, 20.469], [10.426, 4.138, 21.987], [6.817, 0.657, 18.349], [2.777, 2.389, 19.969], [7.533, 10.232, 16.123], [2.73, 7.643, 21.92], [4.074, 0.78, 17.781], [8.188, 9.481, 17.874], [9.568, 8.822, 12.225], [9.278, 5.887, 21.568], [6.385, 2.571, 16.384], [7.983, 4.14, 21.943], [8.033, 9.399, 19.987], [2.847, 5.517, 12.887], [10.43, 0.638, 21.99], [3.927, 7.282, 17.878], [6.619, 0.642, 20.472], [0.659, 8.026, 14.746], [5.503, 2.391, 20.179], [6.614, 7.642, 20.47], [0.766, 5.17, 12.666], [4.189, 4.862, 11.692], [0.312, 0.993, 17.12], [5.072, 9.173, 16.822], [5.522, 7.416, 17.027], [2.451, 7.33, 12.019], [2.325, 3.24, 13.003], [0.358, 7.321, 16.557], [8.777, 0.682, 15.066], [9.154, 4.314, 17.366], [4.892, 0.381, 14.61]]}, "structure_after_r2SCAN": {"cell_angstrom": [10.5, 10.5, 27.0], "elements": "O O O Si O Si O Si O O O Si Si O Si O Si O O Si O O O Si Si O O O Si Si O Si O Si O Si O Si O Si O O Si O Si O O O O Si O O O O O O O O O O Si O Si O Si O O O O O Si O Hf Hf O Hf O O O O O O Hf O Hf Hf O Hf O Hf O O O O O Hf Hf Hf O O Hf O Hf O O O O Hf Hf O O O Hf O O O Hf O O Hf O O O Hf O O O O O O Hf O Hf O O O Hf O O Hf O O Hf O O Ga O Ga O O Ga Ga O O", "tags": "1110100110100011111010010000001110010101011001001011010100111100100011102221121221221211112211121112121211212121221211222122212121112122121212211111111111", "positions_angstrom": [[2.404, 6.196, 9.733], [5.248, 2.656, 10.912], [4.326, 0.522, 9.518], [3.048, 6.274, 8.24], [6.242, 6.284, 9.892], [3.704, 4.766, 5.775], [3.866, 1.414, 7.285], [4.968, 1.072, 10.893], [1.544, -0.047, 13.712], [5.513, 8.206, 5.16], [8.433, 6.265, 11.638], [8.765, 9.824, 6.093], [5.03, 0.634, 8.102], [2.208, 0.648, 5.336], [0.89, 9.456, 14.78], [6.436, 0.342, 10.911], [5.662, 7.342, 8.794], [8.161, 8.783, 9.981], [8.983, 1.782, 9.422], [8.962, 6.721, 6.284], [8.155, 7.881, 14.163], [8.94, 5.704, 7.564], [10.147, 10.12, 5.248], [1.809, 7.554, 10.464], [7.987, 1.631, 8.079], [7.657, 6.452, 5.313], [0.04, 3.918, 8.721], [5.44, 9.821, 7.211], [5.764, 9.775, 5.604], [8.961, 4.293, 8.36], [6.713, 8.61, 12.114], [6.764, 9.28, 10.646], [1.167, 1.334, 9.104], [3.611, 1.467, 5.685], [2.461, 5.691, 5.172], [7.972, 9.003, 13.05], [8.666, 0.412, 7.283], [0.561, 3.441, 12.594], [1.766, 6.825, 7.419], [1.147, 10.169, 8.968], [6.324, 6.992, 7.358], [8.096, 4.478, 9.707], [5.214, 3.802, 12.05], [6.371, 1.542, 8.152], [6.106, 6.777, 5.752], [10.115, 2.939, 13.78], [8.414, 3.063, 7.43], [5.112, 5.533, 5.349], [3.838, 0.791, 11.976], [1.471, 6.856, 5.81], [5.76, 8.764, 9.541], [10.304, 9.94, 9.839], [4.819, 0.511, 5.008], [0.159, 7.433, 10.399], [8.879, 8.308, 6.689], [6.62, 4.574, 11.92], [3.632, 4.993, 7.395], [3.628, 3.132, 5.362], [2.116, 9.022, 9.724], [0.236, 2.826, 11.141], [9.65, 8.688, 10.576], [7.987, 0.086, 13.308], [1.202, 9.896, 5.755], [1.726, 8.403, 5.275], [7.347, 5.442, 10.766], [1.096, 9.805, 7.359], [4.09, 7.516, 8.438], [7.354, 10.024, 5.276], [4.983, 3.214, 13.564], [3.462, 2.285, 15.598], [0.009, 2.432, 9.572], [10.402, 6.494, 5.542], [3.586, 9.256, 21.362], [8.842, 9.251, 21.374], [4.732, 0.503, 21.796], [5.141, 0.549, 16.21], [1.221, 3.929, 18.25], [-0.194, 2.251, 19.977], [1.068, 7.52, 17.997], [5.058, 5.755, 19.977], [4.728, 4.005, 21.791], [3.562, 4.171, 17.242], [3.582, 5.752, 21.361], [7.588, 2.251, 19.791], [3.08, 1.289, 13.681], [0.923, 0.503, 20.259], [8.804, 7.508, 17.155], [9.484, 6.595, 13.269], [0.732, 5.515, 16.187], [7.51, 2.335, 17.624], [-0.191, 9.252, 19.978], [7.584, 5.754, 19.79], [8.935, 0.478, 17.926], [5.94, 5.728, 16.228], [9.029, 5.361, 14.685], [0.918, 7.501, 20.255], [4.682, 3.982, 15.474], [2.468, 2.352, 17.524], [6.472, 7.56, 18.13], [2.292, 0.507, 21.734], [2.837, 9.223, 17.7], [9.985, 7.497, 21.789], [2.181, 5.608, 17.661], [4.728, 7.503, 21.792], [3.496, 5.399, 14.637], [8.718, 2.099, 15.893], [7.546, 0.503, 21.752], [7.502, 5.682, 17.626], [3.583, 2.252, 21.364], [1.251, 0.442, 18.136], [2.331, 5.749, 19.772], [10.057, 10.215, 15.47], [0.92, 4.001, 20.256], [2.337, 9.264, 19.774], [1.91, 9.304, 16.011], [5.063, 9.256, 19.982], [9.964, 3.848, 15.59], [0.849, 2.318, 16.294], [2.289, 4.004, 21.73], [8.84, 2.248, 21.373], [-0.197, 5.75, 19.973], [6.468, 4.029, 18.233], [7.543, 7.503, 21.747], [6.174, 4.003, 20.273], [9.985, 4.0, 21.791], [6.403, 0.524, 18.164], [2.336, 2.25, 19.773], [7.135, 10.15, 15.93], [2.289, 7.505, 21.724], [3.674, 0.645, 17.649], [7.748, 9.361, 17.677], [9.439, 8.745, 12.216], [8.838, 5.749, 21.372], [6.057, 2.439, 16.22], [7.542, 4.002, 21.747], [7.592, 9.26, 19.791], [2.648, 5.49, 12.865], [9.99, 0.5, 21.794], [3.529, 7.15, 17.651], [6.178, 0.504, 20.276], [0.361, 7.878, 14.62], [5.062, 2.253, 19.983], [6.173, 7.504, 20.274], [0.556, 5.13, 12.664], [4.05, 4.874, 11.721], [-0.074, 0.849, 16.943], [4.713, 9.07, 16.691], [5.125, 7.295, 16.802], [2.272, 7.304, 12.01], [2.14, 3.219, 12.999], [-0.022, 7.223, 16.438], [8.41, 0.59, 14.926], [8.774, 4.168, 17.263], [4.483, 0.186, 14.45]]}, "run_times": ["melt and quench of 2 cells with the learned potential PET-MAD, 64 runs (154 atoms): 1,950 to 4,652 s each on 4 vCPUs (AMD EPYC, Intel Xeon).", "r²SCAN relaxation, 128 runs (154 atoms): 86 to 663 s each on 16 vCPUs (AMD EPYC, Intel Xeon).", "HSE06 single point, 4 runs (154 atoms): 330 to 685 s each on 16 vCPUs (AMD EPYC, Intel Xeon)."]}